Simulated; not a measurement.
{"formula": "PdAu4Zn5", "space_group": "P4/mmm", "property": "plasma frequency and Fermi velocity", "method": {"name": "r²SCAN", "program": "The DFT code and BoltzTraP2 26.3.1", "known_error": "In our tests on 28 metals, its plasma frequencies missed the measured ones by 13% in the median and were mostly too high, most of all in the magnets Fe and FeSn, at 1.7 and 2.6 times the measured."}, "notes": ["BoltzTraP2 interpolated the bands from 2189 irreducible k-points. The sums over the Fermi surface are at 300 K, without spin–orbit coupling. The plasma frequency is Drude's, unscreened. All electrons are taken to have one mean free path λ, which isn't calculated. Correlations that make electrons heavier are left out."], "values": {"plasma_frequency_eV": 8.42, "rms_fermi_velocity_1e5_m_per_s": 12.7, "resistivity_times_mean_free_path_1e-16_ohm_m2": 8.98, "lowest_plasma_frequency_eV": 7.62, "highest_plasma_frequency_eV": 8.8, "resistivity_times_mean_free_path_along_best_axis_1e-16_ohm_m2": 8.29, "resistivity_times_mean_free_path_along_worst_axis_1e-16_ohm_m2": 10.8}, "structure": {"cell": {"a": 3.142, "c": 15.475}, "sites": [["Pd", "1a", 0, 0, 0], ["Au", "2g", 0, 0, 0.1935], ["Au", "2g", 0, 0, 0.3978], ["Zn", "1d", 0.5, 0.5, 0.5], ["Zn", "2h", 0.5, 0.5, 0.0916], ["Zn", "2h", 0.5, 0.5, 0.2956]], "relaxed_in": "r²SCAN", "starting_structure": "a calculated one from the Alexandria database"}, "ground_state": {"method": "r²SCAN", "program": "dft", "energy_above_hull_meV_per_atom": 9, "magnetic_order": "none"}, "notes_on_the_results": {"notes": ["The plasma frequency is 8.80 eV in the ab plane and 7.62 along c, with a root mean square of 8.42. On their own k-mesh, these sums have 0.26 states per eV and atom at the Fermi level.", "The resistivity times λ is 8.29 × 10⁻¹⁶ Ω m² in the ab plane and 10.8 along c, with a harmonic mean of 8.98."]}, "run_times": {"this_property": ["r²SCAN single point with band energies (10 atoms, 324 k-points, bands at 63 k-points): 19 s on 4 vCPUs (AMD EPYC).", "r²SCAN single point with band energies, 9 runs (10 atoms, 324 k-points): from 10 s (bands at 144 k-points) to 27 s (bands at 1,094 k-points) on 16 vCPUs (AMD EPYC), summing to 2.8 min.", "BoltzTraP2, band interpolation and Boltzmann transport, 5 runs (10 atoms): from 12 s (6 bands, 63 irreducible k-points) to 46 s (8 bands, 2,189 irreducible k-points) on 4 vCPUs (Intel Xeon), summing to 1.7 min.", "Together these used 53 vCPU-minutes."]}}